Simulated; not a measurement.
{"formula": "HfAuZn2", "space_group": "F-43m", "property": "Bader charges", "method": {"name": "r²SCAN, with Bader's analysis of the density", "program": "our DFT code", "known_error": "In our tests on over 100 crystals, our DFT code's and VASP's mean charges of an element differed by 0.01 e in the median, and by about 0.3 e at most, in perchlorates, where our DFT code's match a calculation with all the electrons."}, "notes": ["Sites are numbered by element in the order of the structure's list, and are given only where an element's atoms differ by 0.05 e or more.", "A Bader charge is not an oxidation state: in a salt it's usually smaller, and in an alloy it also counts how the atoms share the space.", "Our own script averages the atoms' charges, and gives any maximum of the density on a bond between two like atoms of a non-metal or metalloid to those atoms.", "Electrons between the atoms, as in an electride, count as an atom's unless the density has a maximum there.", "The values leave out spin–orbit coupling."], "values": {"mean_charges_e": {"Hf": 1.63, "Au": -1.47, "Zn": -0.08}, "charges_of_unlike_sites_e": {"Zn1": 0.19, "Zn2": -0.36}, "mean_basin_volumes_Å3": {"Hf": 13.9, "Au": 23.1, "Zn": 14.8}}, "structure": {"cell": {"a": 6.432}, "sites": [["Hf", "4a", 0, 0, 0], ["Au", "4c", 0.25, 0.25, 0.25], ["Zn", "4b", 0.5, 0.5, 0.5], ["Zn", "4d", 0.75, 0.75, 0.75]], "relaxed_in": "r²SCAN", "starting_structure": "a calculated one from the Open Quantum Materials Database"}, "ground_state": {"method": "r²SCAN", "program": "our DFT code", "energy_above_hull_meV_per_atom": 64, "magnetic_order": "none"}, "run_times": {"this_property": ["Our DFT code, r²SCAN single point with Bader charges (4 atoms, 15×15×15 k-mesh): 14 s on 4 vCPUs (Intel Xeon)."]}}